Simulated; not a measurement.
{"formula": "V2O3(SeO4)2", "space_group": "C2/c", "property": "point defect", "of": {"defect": "Mo on V's site"}, "method": {"name": "HSE06 supercell at one k-point, with the atoms held where r²SCAN left them after a search in PBEsol, and corrected for its size", "program": "VASP 6.6.1, with our DFT code for the band gap and the permittivities, and pydefect 0.10.1 for the correction"}, "notes": ["Charges from +1 to −1 were calculated, in a supercell of 90 atoms whose images lie 9.8 Å apart. There, at one mean-value k-point, away from Γ, VASP relaxed eleven defect structures with PBEsol, and then, with r²SCAN, the best at each charge that the defect held. A relaxation stops, often at its first step in the second functional, once it is predicted to gain under 4 meV more in the first or 8 meV in the second, and that gain is counted. One that runs out of steps may have up to 50 meV left. The size correction (after Kumagai and Oba) uses a static permittivity of 7.6 to 17.9 by axis.", "Only the nearest neighbours are listed, so longer bonds may be left out.", "In such a compound of V, HSE06's gap may be too wide as well as too narrow, and the levels' depths err with it.", "The remaining notes are on the crystal's structure and ground state.", "In our tests on thirteen oxides of pentavalent V, the gap in r²SCAN was from 13% narrower than the measured one to 30% wider, and more often wider."], "caution": "Some of these results are doubtful; see the notes after them.", "values": {"host_band_gap_eV": 3.74, "stable_charges": [1, 0], "transition_levels": [{"charges": "+1/0", "above_valence_band_eV": 2.46, "below_conduction_band_eV": 1.27}]}, "structure": {"cell": {"a": 15.398, "b": 5.567, "c": 9.815, "beta": 111.54}, "sites": [["V", "8f", 0.1214, 0.0863, 0.2933], ["Se", "8f", 0.1467, 0.3647, 0.5995], ["O", "4e", 0, 0.1123, 0.25], ["O", "8f", 0.0909, 0.4059, 0.1254], ["O", "8f", 0.0956, 0.1095, 0.6181], ["O", "8f", 0.1474, 0.3634, 0.4306], ["O", "8f", 0.1514, 0.1157, 0.9113], ["O", "8f", 0.2445, 0.151, 0.2805]], "relaxed_in": "r²SCAN", "starting_structure": "a calculated one from the Materials Project"}, "ground_state": {"method": "r²SCAN", "program": "our DFT code", "energy_above_hull_meV_per_atom": 28, "magnetic_order": "none"}, "notes_on_the_results": {"notes": ["VASP then ran HSE06 on three of the defect's structures and on the perfect cell, with the atoms held. Those are the states that were stable in r²SCAN or might become so, with any other spin that lay lowest in PBEsol but that neither of the two could hold, and the hybrid hasn't tested any other charge. The valence-band top is the perfect cell's highest level, moved by r²SCAN's step from its k-point to the true top, and the gap of 3.7 eV is HSE06's by our DFT code.", "As the Fermi level rises through the gap, the defect's charge goes from +1 to 0. (+1/0) lies 2.46 eV above the valence-band top and 1.27 eV below the conduction-band bottom. No negative state was found to be stable in the gap (though the crossing (0/−1) lies only 0.30 eV inside the conduction band).", "Counting from the valence-band top, the study from r²SCAN's energies, in the same gap, has (+1/0) at 2.85 eV; (0/−1) at 3.34 eV.", "At a charge of +1, it has 3 O at 1.65 to 1.98 Å, where V had 3 O at 1.56 to 1.95 Å. At a charge of 0, with one unpaired electron and 79% of the atoms' spin on one V, it has 3 O at 1.66 to 2.00 Å, where V had 3 O at 1.56 to 1.95 Å.", "At a charge of −1, HSE06 leaves a force of 1.7 eV/Å, net of any in the perfect cell, on an atom of a localised state that misses being stable by 0.30 eV, so that state might gain up to some tenths of an eV by relaxing.", "Where Mo has a partly filled d or f shell, its levels are less sure, since its structures and spins come from semilocal functionals, and a hybrid too can misplace such a shell. At a charge of −1 the extra electrons spread widely from each of the search's usual starting structures that settled in PBEsol, whose conduction band lies too low. So four distorted starting structures were relaxed again at a k-point where that band lies 0.16 eV higher. The lowest structure that kept those electrons localised was relaxed in r²SCAN at the usual k-point, and kept them there too."], "on_the_method": {"known_error": "Twenty donors' levels were 0.13 eV from measured ones on average, but the eight deeper than 0.1 eV were 0.3 off and the worst 1.2."}}, "run_times": {"this_property": ["Our DFT code, r²SCAN single point (30 atoms, 30 k-points): 16 s on 4 vCPUs (Intel Xeon Platinum 8488C).", "Our DFT code, HSE06 single point with band energies (30 atoms, 30 k-points, bands at 2 k-points): 4.3 min on 16 vCPUs (AMD EPYC).", "Our DFT code, r²SCAN single point with band energies (30 atoms, 60 k-points, bands at 4 k-points): 10 s on 16 vCPUs (AMD EPYC).", "Our DFT code, r²SCAN DFPT Γ-point phonons, permittivity and Born charges with their ground state (30 atoms, 36 k-points, further k-points of its own for the field's response): 6 s on one H100 GPU.", "pydefect, finite-size charge corrections, 13 runs: 2 to 4 s each on 4 vCPUs, summing to 31 s.", "Its runs, timed or not, include those on the perfect crystal, and the semilocal search for the defect's structures."]}}